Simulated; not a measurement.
{"formula": "C4H4O4N2", "space_group": "P2_1/c", "property": "phonon spectrum", "method": {"name": "harmonic phonons by finite displacements in r²SCAN+rVV10", "program": "The DFT code for the forces and phonopy 4.13 for the dynamical matrices, with our own scripts for the force constants, their interpolation and the sums", "known_error": "In our tests of r²SCAN on insulators without moments, the highest optical frequency at Γ, without any longitudinal shift, was typically 1.3% from the measured one (91 crystals) and the entropy at 298 K 1.2% (62), with nine in ten within about 6 and 4%, but one soft polar mode was 30% too low. Those tests had phonopy's usual interpolation, and not this one, which hasn't been tested against measurement. It's least sure for the softest sound waves, which it can make too stiff or too soft, and so for the displacements, above all in layers, chains or molecules."}, "notes": ["The force constants are from frozen waves at 8 distinct wavevectors, on a superlattice that is at least 7 Å across. One further wave was calculated apart, and the interpolation doesn't use it.", "The LO–TO splitting is from Born charges and ε∞ found by perturbation theory with r²SCAN.", "The sums over the modes are given whether or not the crystal survives to each temperature, and leave out anharmonicity and thermal expansion.", "The low modes, which move whole molecules or free atoms against one another, weren't tested against measurement.", "An instability between the calculated wavevectors could be missed, as could a weak one to a uniform strain.", "The Debye temperature is that of a Debye spectrum with the same mean frequency, and can lie far from the usual one, which rests on the sound waves.", "Wavevectors q are in the reciprocal axes of the conventional cell.", "The remaining notes are on the crystal's structure and ground state.", "In a crystal of molecules, the gap in r²SCAN+rVV10 was typically 35 to 45% narrower than by G₀W₀ in our tests."], "caution": "Some of these results are doubtful; see the notes after them.", "structure": {"cell": {"a": 3.586, "b": 10.123, "c": 7.745, "beta": 100.23}, "sites": [["C", "4e", 0.0485, 0.0562, 0.0557], ["C", "4e", 0.2857, 0.0441, 0.2096], ["H", "4e", 0.0684, 0.6524, 0.4856], ["H", "4e", 0.4195, 0.5456, 0.7653], ["O", "4e", 0.2448, 0.2338, 0.771], ["O", "4e", 0.3595, 0.6436, 0.0535], ["N", "4e", 0.3939, 0.1592, 0.3155]], "relaxed_in": "r²SCAN+rVV10", "starting_structure": "a measured one from the Crystallography Open Database"}, "values": {"has_imaginary_modes": false, "highest_frequency_cm-1": 3229, "optical_frequencies_at_gamma_cm-1": [47, 57, 63, 68, 73, 78, 96, 99, 114, 118, 138, 138, 139, 143, 146, 173, 181, 229, 238, 277, 278, 309, 315, 351, 359, 411, 415, 563, 564, 579, 579, 694, 699, 751, 752, 754, 758, 758, 762, 874, 877, 897, 899, 965, 973, 999, 1000, 1005, 1008, 1041, 1042, 1196, 1197, 1220, 1221, 1292, 1299, 1312, 1314, 1318, 1329, 1341, 1345, 1361, 1373, 1490, 1517, 1519, 1544, 1621, 1625, 1659, 1663, 3156, 3158, 3165, 3165, 3227, 3227, 3228, 3229], "frequencies_at_zone_boundary_cm-1": {"q = (0, 1/2, 0)": [29, 29, 47, 47, 53, 53, 70, 70, 88, 88, 113, 113, 120, 120, 136, 136, 148, 148, 177, 177, 232, 232, 280, 280, 312, 312, 354, 354, 414, 414, 563, 563, 579, 579, 697, 697, 752, 752, 756, 756, 763, 763, 875, 875, 898, 898, 969, 969, 1000, 1000, 1007, 1007, 1041, 1041, 1196, 1196, 1222, 1222, 1296, 1296, 1316, 1316, 1324, 1324, 1351, 1351, 1369, 1369, 1503, 1503, 1541, 1541, 1622, 1622, 1661, 1661, 3157, 3157, 3167, 3167, 3227, 3227, 3228, 3228], "q = (0, 0, 1/2)": [32, 32, 43, 43, 64, 64, 74, 74, 88, 88, 99, 99, 120, 120, 145, 145, 147, 147, 186, 186, 233, 233, 279, 279, 305, 305, 354, 354, 413, 413, 564, 564, 580, 580, 700, 700, 749, 749, 756, 756, 759, 759, 874, 874, 901, 901, 973, 973, 999, 999, 1007, 1007, 1042, 1042, 1197, 1197, 1219, 1219, 1301, 1301, 1316, 1316, 1324, 1324, 1345, 1345, 1374, 1374, 1515, 1515, 1522, 1522, 1626, 1626, 1660, 1660, 3157, 3157, 3166, 3166, 3227, 3227, 3229, 3229], "q = (0, 1/2, 1/2)": [38, 38, 46, 46, 60, 60, 64, 64, 80, 80, 108, 108, 129, 129, 130, 130, 156, 156, 185, 185, 236, 236, 274, 274, 305, 305, 355, 355, 413, 413, 564, 564, 580, 580, 700, 700, 750, 750, 758, 758, 758, 758, 874, 874, 901, 901, 972, 972, 999, 999, 1007, 1007, 1042, 1042, 1197, 1197, 1219, 1219, 1301, 1301, 1314, 1314, 1325, 1325, 1348, 1348, 1371, 1371, 1516, 1516, 1520, 1520, 1626, 1626, 1659, 1659, 3157, 3157, 3166, 3166, 3227, 3227, 3229, 3229], "q = (1/2, 0, 1/2)": [38, 38, 57, 57, 71, 71, 86, 86, 102, 102, 105, 105, 128, 128, 137, 137, 172, 172, 187, 187, 235, 235, 271, 271, 313, 313, 365, 365, 415, 415, 563, 563, 580, 580, 702, 702, 752, 752, 754, 754, 758, 758, 883, 883, 906, 906, 968, 968, 1000, 1000, 1004, 1004, 1047, 1047, 1195, 1195, 1220, 1220, 1296, 1296, 1314, 1314, 1320, 1320, 1327, 1327, 1350, 1350, 1518, 1518, 1532, 1532, 1622, 1622, 1663, 1663, 3156, 3156, 3166, 3166, 3227, 3227, 3228, 3228], "q = (1/2, 0, 0)": [43, 44, 54, 62, 71, 78, 81, 95, 99, 100, 106, 114, 116, 124, 138, 150, 171, 172, 187, 194, 225, 247, 268, 270, 303, 310, 366, 366, 409, 418, 562, 567, 580, 581, 705, 706, 750, 751, 754, 754, 756, 759, 880, 882, 908, 908, 966, 972, 999, 999, 1004, 1007, 1046, 1048, 1196, 1196, 1219, 1219, 1299, 1302, 1309, 1315, 1320, 1323, 1325, 1329, 1349, 1352, 1522, 1524, 1525, 1527, 1622, 1625, 1662, 1663, 3156, 3156, 3165, 3165, 3227, 3227, 3228, 3229], "q = (1/2, 1/2, 0)": [44, 44, 67, 67, 72, 72, 81, 81, 97, 97, 109, 109, 131, 131, 138, 138, 167, 167, 194, 194, 234, 234, 270, 270, 306, 306, 365, 365, 414, 414, 564, 564, 580, 580, 706, 706, 750, 750, 754, 754, 757, 757, 881, 881, 908, 908, 969, 969, 1001, 1001, 1004, 1004, 1047, 1047, 1196, 1196, 1219, 1219, 1300, 1300, 1312, 1312, 1321, 1321, 1328, 1328, 1351, 1351, 1523, 1523, 1526, 1526, 1624, 1624, 1663, 1663, 3156, 3156, 3166, 3166, 3227, 3227, 3228, 3228], "q = (1/2, 1/2, 1/2)": [50, 50, 54, 54, 66, 66, 88, 88, 101, 101, 104, 104, 130, 130, 139, 139, 174, 174, 184, 184, 233, 233, 270, 270, 313, 313, 368, 368, 413, 413, 564, 564, 580, 580, 702, 702, 753, 753, 755, 755, 758, 758, 883, 883, 906, 906, 968, 968, 999, 999, 1006, 1006, 1046, 1046, 1195, 1195, 1220, 1220, 1296, 1296, 1316, 1316, 1318, 1318, 1326, 1326, 1351, 1351, 1518, 1518, 1532, 1532, 1622, 1622, 1663, 1663, 3156, 3156, 3166, 3166, 3227, 3227, 3228, 3228]}, "dispersion_cm-1": {"(ζ, 0, 0)": {"ζ = 0": [0, 0, 0, 47, 57, 63, 68, 73, 80, 96, 99, 114, 126, 138, 138, 139, 143, 151, 173, 181, 229, 238, 277, 278, 309, 315, 351, 359, 411, 415, 563, 564, 579, 579, 695, 699, 751, 752, 754, 758, 758, 763, 874, 878, 897, 899, 969, 973, 999, 1000, 1005, 1008, 1042, 1045, 1196, 1197, 1220, 1221, 1292, 1299, 1312, 1314, 1319, 1329, 1341, 1360, 1361, 1373, 1508, 1517, 1519, 1544, 1623, 1625, 1659, 1663, 3156, 3158, 3165, 3166, 3227, 3228, 3229, 3229], "ζ = 1/4*": [33, 50, 54, 57, 62, 71, 76, 79, 84, 102, 106, 125, 125, 126, 137, 140, 141, 157, 186, 195, 230, 238, 275, 276, 308, 310, 360, 365, 412, 415, 562, 565, 580, 580, 702, 704, 749, 750, 752, 755, 759, 761, 878, 878, 904, 905, 970, 970, 999, 1000, 1005, 1006, 1044, 1044, 1196, 1196, 1220, 1220, 1298, 1298, 1316, 1317, 1320, 1322, 1336, 1341, 1355, 1358, 1514, 1520, 1524, 1532, 1624, 1624, 1661, 1662, 3156, 3157, 3165, 3166, 3227, 3227, 3228, 3229], "ζ = 1/2": [43, 44, 54, 62, 71, 78, 81, 95, 99, 100, 106, 114, 116, 124, 138, 150, 171, 172, 187, 194, 225, 247, 268, 270, 303, 310, 366, 366, 409, 418, 562, 567, 580, 581, 705, 706, 750, 751, 754, 754, 756, 759, 880, 882, 908, 908, 966, 972, 999, 999, 1004, 1007, 1046, 1048, 1196, 1196, 1219, 1219, 1299, 1302, 1309, 1315, 1320, 1323, 1325, 1329, 1349, 1352, 1522, 1524, 1525, 1527, 1622, 1625, 1662, 1663, 3156, 3156, 3165, 3165, 3227, 3227, 3228, 3229]}, "(0, ζ, 0)": {"ζ = 0": [0, 0, 0, 47, 57, 63, 68, 74, 77, 96, 99, 118, 120, 138, 138, 139, 145, 146, 173, 181, 229, 238, 278, 278, 309, 315, 351, 359, 412, 415, 563, 564, 579, 580, 694, 700, 751, 752, 754, 758, 762, 763, 874, 877, 897, 899, 965, 974, 999, 1000, 1005, 1008, 1041, 1042, 1196, 1197, 1221, 1222, 1292, 1299, 1312, 1318, 1322, 1329, 1345, 1361, 1362, 1373, 1490, 1519, 1535, 1544, 1621, 1625, 1659, 1663, 3156, 3158, 3165, 3168, 3227, 3228, 3228, 3229], "ζ = 1/4*": [14, 26, 33, 47, 56, 56, 61, 78, 85, 92, 102, 117, 119, 130, 137, 138, 146, 148, 174, 180, 229, 235, 279, 280, 310, 314, 352, 357, 413, 415, 563, 564, 579, 579, 695, 699, 752, 752, 754, 757, 762, 763, 874, 876, 897, 899, 966, 973, 999, 1000, 1006, 1008, 1041, 1042, 1196, 1197, 1221, 1222, 1293, 1298, 1313, 1318, 1322, 1327, 1347, 1356, 1366, 1372, 1493, 1514, 1537, 1543, 1621, 1624, 1660, 1663, 3156, 3158, 3166, 3167, 3227, 3228, 3228, 3229], "ζ = 1/2": [29, 29, 47, 47, 53, 53, 70, 70, 88, 88, 113, 113, 120, 120, 136, 136, 148, 148, 177, 177, 232, 232, 280, 280, 312, 312, 354, 354, 414, 414, 563, 563, 579, 579, 697, 697, 752, 752, 756, 756, 763, 763, 875, 875, 898, 898, 969, 969, 1000, 1000, 1007, 1007, 1041, 1041, 1196, 1196, 1222, 1222, 1296, 1296, 1316, 1316, 1324, 1324, 1351, 1351, 1369, 1369, 1503, 1503, 1541, 1541, 1622, 1622, 1661, 1661, 3157, 3157, 3167, 3167, 3227, 3227, 3228, 3228]}, "(0, 0, ζ)": {"ζ = 0": [0, 0, 0, 47, 57, 63, 68, 73, 78, 96, 99, 114, 119, 138, 138, 143, 145, 154, 173, 181, 229, 238, 277, 280, 309, 315, 351, 359, 411, 415, 563, 564, 579, 580, 694, 699, 751, 752, 754, 758, 758, 762, 874, 879, 897, 899, 973, 974, 999, 1000, 1005, 1008, 1042, 1043, 1196, 1197, 1220, 1221, 1292, 1299, 1312, 1314, 1319, 1329, 1341, 1361, 1373, 1376, 1500, 1517, 1519, 1544, 1624, 1625, 1659, 1663, 3156, 3158, 3165, 3166, 3227, 3228, 3229, 3229], "ζ = 1/4*": [18, 28, 38, 48, 54, 63, 68, 74, 85, 88, 102, 110, 116, 131, 141, 145, 146, 149, 179, 184, 231, 236, 279, 279, 306, 310, 352, 358, 411, 415, 563, 564, 580, 581, 696, 700, 750, 750, 754, 757, 759, 761, 873, 877, 899, 900, 973, 973, 999, 1000, 1005, 1009, 1042, 1043, 1196, 1197, 1219, 1220, 1296, 1300, 1314, 1316, 1320, 1329, 1340, 1355, 1373, 1376, 1503, 1518, 1520, 1534, 1624, 1626, 1659, 1662, 3156, 3158, 3166, 3166, 3227, 3227, 3229, 3229], "ζ = 1/2": [32, 32, 43, 43, 64, 64, 74, 74, 88, 88, 99, 99, 120, 120, 145, 145, 147, 147, 186, 186, 233, 233, 279, 279, 305, 305, 354, 354, 413, 413, 564, 564, 580, 580, 700, 700, 749, 749, 756, 756, 759, 759, 874, 874, 901, 901, 973, 973, 999, 999, 1007, 1007, 1042, 1042, 1197, 1197, 1219, 1219, 1301, 1301, 1316, 1316, 1324, 1324, 1345, 1345, 1374, 1374, 1515, 1515, 1522, 1522, 1626, 1626, 1660, 1660, 3157, 3157, 3166, 3166, 3227, 3227, 3229, 3229]}}, "density_of_states": {"bin_width_cm-1": 200, "percent_of_modes": [24, 10, 7, 10, 9, 8, 14, 5, 5, 0, 0, 0, 0, 0, 0, 5, 5]}, "mean_frequency_cm-1": 969, "mean_frequency_by_element_cm-1": {"C": 825, "H": 1660, "O": 460, "N": 894}, "debye_temperature_of_the_mean_frequency_K": 1859, "widest_gap_cm-1": 1492, "branch_groups": [{"branches": 20, "range_cm-1": [0, 196], "kinetic_energy_percent": {"O": 58, "C": 27, "N": 11}}, {"branches": 2, "range_cm-1": [225, 247], "kinetic_energy_percent": {"O": 62, "C": 23, "N": 11}}, {"branches": 2, "range_cm-1": [268, 281], "kinetic_energy_percent": {"C": 62, "H": 26}}, {"branches": 2, "range_cm-1": [303, 315], "kinetic_energy_percent": {"O": 52, "C": 27, "N": 14}}, {"branches": 2, "range_cm-1": [351, 368], "kinetic_energy_percent": {"C": 58, "H": 31}}, {"branches": 2, "range_cm-1": [409, 418], "kinetic_energy_percent": {"O": 46, "C": 39}}, {"branches": 2, "range_cm-1": [562, 567], "kinetic_energy_percent": {"C": 41, "O": 37, "H": 13}}, {"branches": 2, "range_cm-1": [579, 581], "kinetic_energy_percent": {"O": 45, "C": 42}}, {"branches": 2, "range_cm-1": [694, 706], "kinetic_energy_percent": {"N": 57, "H": 25, "O": 15}}, {"branches": 6, "range_cm-1": [748, 763], "kinetic_energy_percent": {"O": 38, "N": 29, "C": 26}}, {"branches": 2, "range_cm-1": [873, 884], "kinetic_energy_percent": {"H": 48, "C": 35, "N": 16}}, {"branches": 2, "range_cm-1": [897, 908], "kinetic_energy_percent": {"H": 61, "C": 33}}, {"branches": 2, "range_cm-1": [965, 975], "kinetic_energy_percent": {"O": 42, "C": 36, "N": 15}}, {"branches": 4, "range_cm-1": [999, 1009], "kinetic_energy_percent": {"H": 41, "C": 33, "O": 20}}, {"branches": 2, "range_cm-1": [1041, 1053], "kinetic_energy_percent": {"H": 91}}, {"branches": 2, "range_cm-1": [1195, 1197], "kinetic_energy_percent": {"C": 60, "H": 37}}, {"branches": 2, "range_cm-1": [1219, 1222], "kinetic_energy_percent": {"H": 85, "C": 11}}, {"branches": 2, "range_cm-1": [1292, 1302], "kinetic_energy_percent": {"H": 70, "C": 25}}, {"branches": 8, "range_cm-1": [1309, 1377], "kinetic_energy_percent": {"H": 33, "N": 28, "O": 21, "C": 18}}, {"branches": 4, "range_cm-1": [1490, 1544], "kinetic_energy_percent": {"N": 61, "O": 29}}, {"branches": 2, "range_cm-1": [1621, 1627], "kinetic_energy_percent": {"C": 80, "H": 12}}, {"branches": 2, "range_cm-1": [1659, 1664], "kinetic_energy_percent": {"C": 81, "H": 14}}, {"branches": 2, "range_cm-1": [3156, 3158], "kinetic_energy_percent": {"H": 91}}, {"branches": 2, "range_cm-1": [3165, 3168], "kinetic_energy_percent": {"H": 92}}, {"branches": 4, "range_cm-1": [3227, 3229], "kinetic_energy_percent": {"H": 91}}], "zero_point_energy_meV_per_atom": 180.3, "vibrational_free_energy_meV_per_atom": {"50 K": 180, "100 K": 178, "200 K": 170, "298 K": 158, "600 K": 100, "1000 K": -17}, "vibrational_entropy_J_per_K_mol_atoms": {"50 K": 2.0, "100 K": 5.0, "200 K": 9.8, "298 K": 13.6, "600 K": 23.3, "1000 K": 32.8}, "isochoric_heat_capacity_J_per_K_mol_atoms": {"50 K": 3.1, "100 K": 5.6, "200 K": 8.5, "298 K": 10.9, "600 K": 16.7, "1000 K": 20.4}, "isochoric_specific_heat_at_298_K_J_per_g_K": 1.06, "mean_on_site_force_constant_N_per_m": {"C": 799, "H": 231, "O": 401, "N": 890}, "rms_displacement_along_one_axis_at_298_K_Å": {"C": 0.156, "H": 0.216, "O": 0.215, "N": 0.172}, "rms_displacement_along_one_axis_at_0_K_Å": {"C": 0.07, "H": 0.141, "O": 0.086, "N": 0.067}, "rms_displacement_by_axis_at_298_K_Å": {"C": {"a": 0.173, "b": 0.149, "c": 0.148}, "H": {"a": 0.254, "b": 0.179, "c": 0.223}, "O": {"a": 0.246, "b": 0.2, "c": 0.204}, "N": {"a": 0.189, "b": 0.173, "c": 0.151}}}, "ground_state": {"method": "r²SCAN+rVV10", "program": "dft", "energy_above_hull_meV_per_atom": 704, "magnetic_order": "none"}, "notes_on_the_results": {"notes": ["For the interpolation, each force constant, apart from the dipoles' part, which is summed by Ewald's method, is shared among its pair's periodic images, with weights that fall as the seventh power of their distance, and the shares are then adjusted to meet Born and Huang's conditions of rotational invariance and zero stress. That leaves the modes at the superlattice's own wavevectors as they were calculated.", "Calculated apart, the lowest mode is 23 cm⁻¹ at q = (1/8, 0, 0), where the interpolation gives 24.", "The optical frequencies at Γ are without the shift of the longitudinal modes, which takes none above the highest.", "The zone's boundary is listed only where a wave doubles the cell. The softest mode there has 51% of its kinetic energy on O, 28% on C and 19% on N.", "The displacements are rough, since they rest on long waves that slide layers, chains or molecules past one another.", "The dispersion's lines are in the reciprocal axes of the conventional cell, and run from Γ up to the wave that doubles the primitive cell. A point with * is interpolated, which is least sure for the lowest branches, and can make a real mode imaginary, or an imaginary one real. At ζ = 0 the longitudinal modes have their shift for that direction. On a superlattice under 10 Å across, a low mode with * can be off by half or more, as one was in our test of HfVGe.", "The remaining notes are on the crystal's structure and ground state.", "Its volume ends 10% smaller and its cell's a ends 6% shorter than in the measured structure from which it began. The calculation leaves out thermal and zero-point expansion."]}, "run_times": {"this_property": ["r²SCAN+rVV10 single point, 212 runs: from 6 s (28 atoms, 96 k-points) to 2.6 min (224 atoms, 12 k-points) on 16 vCPUs, summing to 96 min.", "r²SCAN DFPT permittivity and Born charges with their ground state (28 atoms, 60 k-points, further k-points of its own for the field's response): 16 s on 16 vCPUs (Intel Xeon).", "phonopy, phonon spectrum and thermal properties from given force constants (28 atoms): 11 s on 4 vCPUs (AMD EPYC).", "phonopy, phonon spectrum and thermal properties from given force constants (28 atoms): 2.2 min on 1 vCPU (Intel Xeon).", "phonopy, phonon density of states from given force constants (28 atoms): 39 s on 1 vCPU (Intel Xeon).", "phonopy, phonon dispersion from given force constants (28 atoms): 2 s on 1 vCPU (Intel Xeon).", "Together these used 26 vCPU-hours."]}}